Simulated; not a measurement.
{"material": "amorphous SiO₂/largely crystalline HfO₂ with an oxide layer of 50% Ba and 50% Th", "family": "dipole layers between amorphous silica and largely crystalline hafnia", "design": {"dopant": "Ba", "codopant": "Th", "share": 50}, "added_cations_1e14_per_cm2": {"Ba": 3.63, "Th": 3.63}, "method": "Learned potentials made this structure. NEP89 quenched the two films, and PET-MAD relaxed them, and then, with every mass set to 25 u, melted the middle of the stack at 5000 K, held it at 3200 K for 4.5 ps, cooled it to 1400 K in 9 ps and then to 100 K, and relaxed it. r²SCAN at 500 eV (PAW, Γ point, dipole correction) then relaxed it for up to 12 steps, towards 0.12 eV/Å. Atoms tagged 0 stayed where the potentials put them, and those tagged 2 moved as one body. The undoped stacks' and crystalline oxides' values were calculated beforehand in the DFT code, with the same PAW files. A threshold shift is the vacuum step of a blank, which is the same stack with a layer of HfO₂, less this stack's.", "check_against_measurements": "This method missed its check: for six elements, differences between mean shifts were 0.32 V off, where 0.25 was allowed and predicting no change gives 0.44. That supports a large change's direction, and not its size. The other quantities are unchecked. No measured shift was compared for Ba. No measured shift was compared for Th.", "limits": "There is no silicon channel, gate metal or fixed charge, and the layer was put at the interface by hand. The potentials have no explicit long-range electrostatics. PET-MAD's energies favour large dipoles more than r²SCAN's do, so it probably exaggerates differences between layers. The slab's free faces can set its gap. The melt's height is fixed by an assumed volume for each oxide, which the added thickness mostly repeats.", "note": "This is one small glass. Its step scatters from glass to glass by 0.6 to 1.2 V, depending on the layer, so only the mean of many is a prediction. A state's shares are as the DFT code divides it among the atoms, and another division would give other shares.", "zero_of_the_shifts": "The blank only adds HfO₂ to HfO₂, which should shift nothing, yet its vacuum step lies 0.26 ± 0.05 V from that of the stack with no layer, for an unknown cause. So the zero of these shifts is unsure by about that much, and those from the blank were mostly more negative than the measured ones.", "threshold_shift_of_all_cells_V": {"mean": -1.018, "standard_error": 0.074, "cells": 128, "mean_from_the_stack_with_no_layer": -0.753}, "r2SCAN": {"vacuum_step_hafnia_less_silica_eV": -0.708, "slab_gap_eV": 4.271, "highest_filled_state_shares": {"Si": 0.0, "O": 0.94, "Hf": 0.04, "Th": 0.02, "Ba": 0.0}, "lowest_empty_state_shares": {"Si": 0.26, "O": 0.64, "Hf": 0.04, "Th": 0.01, "Ba": 0.05}, "threshold_shift_V": -1.087, "largest_force_left_eV_per_angstrom": 0.072, "dopants": {"Ba": {"effective_coordination_number": 5.68, "oxygen_bond_angstrom": 2.7, "share_of_its_oxygens_on_Si": 0.5, "share_of_its_oxygens_on_Hf": 0.55}, "Th": {"effective_coordination_number": 6.66, "oxygen_bond_angstrom": 2.368, "share_of_its_oxygens_on_Si": 0.24, "share_of_its_oxygens_on_Hf": 0.8}}, "Si_O_Si_bridges": 44, "oxygens_on_one_Si": 8, "O_O_bonds": 0}, "structure_from_the_learned_potentials": {"cell_angstrom": [10.5, 10.5, 29.0], "elements": "Si O O Si O O Si O O O O O O O O O O O Si Si O Si O O O O Si Si O O Si O O Si Si O Si O Si Si O O O O Si Si O O O O O O O Si Si O O O Si Si Si O O Si O O O Si O O O Si O O O O Hf O O O O Hf O O O O Hf O O O O O O Hf O Hf O O Hf O O O O Hf Hf Hf Hf Hf O Hf Hf Hf Hf O Hf Hf Hf O Hf O O O O Hf O Hf O O O O O O O O O O Hf O O Hf O Hf O O O Th O Th O Ba O O Th O O O O O Ba Th O O Ba Ba", "tags": "00100110100011011001000010011011101100100111100001101101110010010111010111121121111211222212122221221222112121112122112211122111221212221122211211111111111111111111", "positions_angstrom": [[9.808, 4.388, 5.865], [6.827, 3.411, 7.659], [0.159, 4.73, 12.723], [0.954, 9.727, 6.312], [6.502, 7.398, 5.316], [5.19, 7.395, 9.52], [2.983, 4.499, 9.074], [2.878, 5.903, 8.221], [8.077, 7.6, 9.659], [0.759, 0.532, 5.327], [5.803, 4.938, 5.868], [9.678, 7.114, 7.32], [6.531, 6.914, 11.557], [6.284, 1.805, 9.664], [9.866, 4.404, 7.48], [2.713, 7.928, 9.27], [7.454, 0.872, 11.871], [4.779, 7.23, 7.153], [6.358, 0.833, 6.3], [6.556, 7.888, 10.232], [8.28, 4.0, 5.471], [10.03, 7.358, 5.757], [0.396, 3.266, 5.372], [7.738, 0.859, 7.199], [6.13, 4.434, 10.224], [0.888, 8.255, 5.631], [6.811, 3.658, 6.062], [10.494, 5.211, 14.333], [1.175, 10.481, 10.72], [4.859, 0.7, 7.016], [0.16, 4.521, 8.924], [1.41, 9.499, 13.274], [2.936, 2.101, 11.307], [3.263, 0.778, 7.451], [5.889, 3.319, 9.023], [2.814, 5.386, 10.527], [3.914, 7.117, 8.496], [10.159, 9.804, 7.334], [7.258, 0.586, 10.255], [6.037, 6.415, 6.512], [4.265, 3.652, 8.478], [9.342, 2.53, 12.476], [8.21, 4.888, 11.773], [1.595, 3.745, 8.775], [1.757, 9.304, 11.725], [0.844, 1.93, 6.177], [7.196, 6.24, 7.67], [6.655, 10.052, 5.319], [10.175, 5.834, 5.19], [3.326, 9.853, 11.408], [0.508, 6.062, 9.453], [2.39, 1.992, 6.74], [1.458, 7.717, 11.377], [2.683, 0.732, 10.584], [7.415, 8.677, 5.714], [0.332, 6.799, 14.425], [9.916, 3.821, 10.192], [3.214, 0.793, 9.051], [9.21, 0.554, 7.846], [8.287, 7.394, 8.088], [8.197, 1.604, 13.162], [6.299, 2.237, 5.456], [8.869, 8.301, 5.069], [1.847, 6.76, 10.112], [10.222, 1.77, 7.377], [5.881, 4.757, 12.969], [6.529, 9.552, 10.394], [6.633, 5.212, 11.641], [7.6, 8.695, 7.356], [8.678, 0.465, 9.431], [2.43, 9.941, 6.98], [9.554, 4.002, 11.779], [6.294, 0.173, 20.198], [2.77, 10.184, 16.456], [10.355, 9.283, 16.507], [6.213, 9.024, 23.92], [4.424, 6.717, 19.761], [2.552, 7.956, 19.418], [2.714, 9.027, 23.922], [5.975, 2.447, 16.421], [7.931, 8.494, 17.944], [4.585, 6.931, 16.239], [9.565, 0.166, 20.228], [4.459, 6.622, 21.917], [6.524, 6.735, 15.737], [6.247, 10.253, 16.218], [4.458, 2.624, 23.493], [9.711, 6.586, 23.878], [0.961, 9.346, 22.108], [2.711, 3.772, 23.931], [8.897, 2.751, 16.649], [6.209, 1.331, 23.864], [2.922, 2.784, 19.468], [2.712, 10.461, 22.388], [0.953, 1.376, 21.908], [6.213, 10.462, 22.391], [4.457, 1.371, 21.908], [0.901, 2.816, 17.896], [9.712, 10.466, 22.394], [9.713, 9.029, 23.926], [4.558, 8.482, 17.735], [4.462, 9.344, 22.102], [7.962, 1.375, 21.912], [4.463, 7.878, 23.498], [9.703, 4.014, 18.126], [7.928, 1.597, 19.87], [0.959, 2.624, 23.498], [4.594, 1.795, 19.894], [6.206, 3.773, 23.921], [0.996, 6.54, 19.786], [6.235, 9.563, 18.358], [9.677, 9.59, 18.406], [7.964, 7.878, 23.499], [8.005, 0.559, 18.064], [6.209, 5.212, 22.397], [2.71, 5.213, 22.404], [2.91, 9.7, 18.472], [8.909, 5.142, 14.74], [0.962, 7.88, 23.503], [9.709, 1.333, 23.869], [2.81, 0.299, 20.243], [8.07, 5.143, 17.775], [6.021, 8.052, 19.724], [9.711, 5.216, 22.405], [7.964, 6.624, 21.916], [7.564, 1.34, 16.056], [9.754, 5.388, 20.244], [2.508, 6.709, 16.484], [7.962, 4.098, 22.111], [7.965, 9.347, 22.106], [9.618, 2.734, 19.691], [2.712, 6.585, 23.874], [10.081, 7.95, 19.406], [2.707, 1.331, 23.859], [0.96, 4.099, 22.116], [6.214, 6.582, 23.869], [4.381, 1.045, 16.064], [1.029, 0.154, 18.445], [4.457, 4.095, 22.106], [7.959, 2.626, 23.498], [9.709, 3.775, 23.93], [1.135, 1.756, 19.665], [2.719, 5.515, 20.292], [0.957, 6.627, 21.92], [8.662, 0.512, 14.312], [2.639, 4.441, 17.195], [3.964, 8.076, 14.705], [6.817, 4.539, 15.387], [4.558, 0.539, 18.284], [3.517, 3.508, 13.269], [6.309, 2.735, 19.674], [0.684, 5.443, 18.102], [1.765, 8.353, 15.204], [4.384, 1.048, 14.16], [1.012, 4.283, 15.202], [3.084, 2.532, 16.128], [6.065, 5.522, 20.318], [7.242, 2.468, 14.146], [0.701, 1.514, 15.66], [7.864, 6.62, 19.5], [4.501, 4.97, 15.566], [4.451, 5.737, 18.06], [8.535, 8.068, 15.175], [5.249, 9.571, 13.095]]}, "structure_after_r2SCAN": {"cell_angstrom": [10.5, 10.5, 29.0], "elements": "Si O O Si O O Si O O O O O O O O O O O Si Si O Si O O O O Si Si O O Si O O Si Si O Si O Si Si O O O O Si Si O O O O O O O Si Si O O O Si Si Si O O Si O O O Si O O O Si O O O O Hf O O O O Hf O O O O Hf O O O O O O Hf O Hf O O Hf O O O O Hf Hf Hf Hf Hf O Hf Hf Hf Hf O Hf Hf Hf O Hf O O O O Hf O Hf O O O O O O O O O O Hf O O Hf O Hf O O O Th O Th O Ba O O Th O O O O O Ba Th O O Ba Ba", "tags": "00100110100011011001000010011011101100100111100001101101110010010111010111121121111211222212122221221222112121112122112211122111221212221122211211111111111111111111", "positions_angstrom": [[9.808, 4.388, 5.865], [6.827, 3.411, 7.659], [0.09, 4.726, 12.505], [0.954, 9.727, 6.312], [6.502, 7.398, 5.316], [5.18, 7.363, 9.521], [2.974, 4.494, 9.073], [2.878, 5.903, 8.221], [8.088, 7.606, 9.652], [0.759, 0.532, 5.327], [5.803, 4.938, 5.868], [9.678, 7.114, 7.32], [6.553, 6.921, 11.523], [6.23, 1.796, 9.587], [9.866, 4.404, 7.48], [2.712, 7.934, 9.25], [7.356, 0.841, 11.742], [4.779, 7.23, 7.153], [6.358, 0.833, 6.3], [6.553, 7.88, 10.198], [8.28, 4.0, 5.471], [10.03, 7.358, 5.757], [0.396, 3.266, 5.372], [7.738, 0.859, 7.199], [6.074, 4.464, 10.142], [0.888, 8.255, 5.631], [6.811, 3.658, 6.062], [10.299, 5.256, 14.079], [1.006, 10.501, 10.39], [4.859, 0.7, 7.016], [0.165, 4.51, 8.895], [0.897, 9.681, 12.998], [2.576, 2.251, 11.089], [3.263, 0.778, 7.451], [5.864, 3.319, 8.992], [2.783, 5.401, 10.518], [3.914, 7.117, 8.496], [10.159, 9.804, 7.334], [7.196, 0.567, 10.147], [6.037, 6.415, 6.512], [4.265, 3.652, 8.478], [9.298, 2.482, 12.328], [8.135, 4.824, 11.622], [1.596, 3.754, 8.718], [1.488, 9.409, 11.54], [0.844, 1.93, 6.177], [7.196, 6.24, 7.67], [6.655, 10.052, 5.319], [10.175, 5.834, 5.19], [3.058, 10.01, 11.404], [0.488, 6.047, 9.43], [2.39, 1.992, 6.74], [1.352, 7.777, 11.282], [2.481, 0.821, 10.463], [7.415, 8.677, 5.714], [0.081, 6.849, 14.078], [9.858, 3.751, 10.064], [3.262, 0.8, 9.038], [9.21, 0.554, 7.846], [8.287, 7.394, 8.088], [8.087, 1.619, 12.98], [6.299, 2.237, 5.456], [8.869, 8.301, 5.069], [1.814, 6.774, 10.082], [10.222, 1.77, 7.377], [5.762, 4.784, 12.834], [6.474, 9.539, 10.263], [6.578, 5.216, 11.556], [7.6, 8.695, 7.356], [8.655, 0.45, 9.403], [2.43, 9.941, 6.98], [9.481, 3.953, 11.629], [6.037, 0.253, 19.739], [2.537, 10.262, 16.0], [10.139, 9.255, 16.115], [5.956, 9.092, 23.44], [4.17, 6.815, 19.296], [2.288, 8.041, 18.974], [2.458, 9.095, 23.442], [5.712, 2.501, 16.074], [7.675, 8.541, 17.506], [4.333, 6.998, 15.796], [9.335, 0.237, 19.767], [4.202, 6.69, 21.438], [6.28, 6.829, 15.334], [5.97, 10.305, 15.779], [4.201, 2.692, 23.014], [9.454, 6.653, 23.399], [0.704, 9.414, 21.629], [2.454, 3.84, 23.452], [8.606, 2.815, 16.35], [5.952, 1.399, 23.385], [2.687, 2.838, 19.006], [2.455, 10.529, 21.908], [0.697, 1.444, 21.429], [5.956, 10.53, 21.912], [4.2, 1.439, 21.428], [0.646, 2.903, 17.5], [9.456, 10.534, 21.915], [9.456, 9.097, 23.447], [4.293, 8.533, 17.31], [4.205, 9.412, 21.623], [7.705, 1.443, 21.433], [4.206, 7.946, 23.018], [9.488, 4.112, 17.757], [7.681, 1.671, 19.411], [0.702, 2.692, 23.019], [4.359, 1.858, 19.427], [5.949, 3.84, 23.442], [0.75, 6.633, 19.322], [5.971, 9.616, 17.912], [9.423, 9.634, 17.967], [7.707, 7.946, 23.019], [7.752, 0.574, 17.646], [5.953, 5.28, 21.918], [2.453, 5.281, 21.924], [2.649, 9.775, 18.015], [8.717, 5.152, 14.439], [0.705, 7.948, 23.024], [9.452, 1.401, 23.389], [2.548, 0.361, 19.774], [7.84, 5.232, 17.346], [5.765, 8.142, 19.298], [9.454, 5.283, 21.925], [7.708, 6.692, 21.437], [7.318, 1.387, 15.731], [9.501, 5.438, 19.749], [2.276, 6.8, 16.116], [7.705, 4.166, 21.632], [7.709, 9.415, 21.626], [9.369, 2.794, 19.294], [2.455, 6.653, 23.395], [9.811, 8.022, 18.994], [2.45, 1.398, 23.38], [0.704, 4.167, 21.637], [5.958, 6.65, 23.389], [4.132, 1.147, 15.65], [0.764, 0.228, 17.969], [4.2, 4.163, 21.627], [7.703, 2.694, 23.019], [9.452, 3.843, 23.451], [0.867, 1.801, 19.217], [2.468, 5.582, 19.788], [0.7, 6.694, 21.441], [8.512, 0.53, 14.126], [2.432, 4.503, 16.869], [3.678, 8.094, 14.234], [6.616, 4.595, 15.19], [4.306, 0.586, 17.832], [3.288, 3.674, 13.057], [6.066, 2.796, 19.173], [0.452, 5.544, 17.652], [1.501, 8.415, 14.834], [4.204, 1.168, 13.75], [0.81, 4.364, 14.972], [2.832, 2.615, 15.713], [5.816, 5.605, 19.852], [7.1, 2.524, 13.867], [0.47, 1.57, 15.248], [7.605, 6.708, 19.053], [4.246, 5.039, 15.206], [4.288, 5.814, 17.628], [8.311, 8.105, 14.712], [5.134, 9.624, 12.901]]}, "run_times": ["melt and quench of 2 cells with the learned potential PET-MAD, 64 runs (164 atoms): 2,105 to 6,146 s each on 4 vCPUs (AMD EPYC, Intel Xeon).", "r²SCAN relaxation, 128 runs (164 atoms): 163 to 2,644 s each on 16 vCPUs (AMD EPYC, Intel Xeon).", "HSE06 single point, 4 runs (164 atoms): 470 to 730 s each on 16 vCPUs (AMD EPYC, Intel Xeon)."]}